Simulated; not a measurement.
{"material": "amorphous SiO₂/largely crystalline HfO₂ with an oxide layer of 50% Li and 50% Mg", "family": "dipole layers between amorphous silica and largely crystalline hafnia", "design": {"dopant": "Li", "codopant": "Mg", "share": 50}, "added_cations_1e14_per_cm2": {"Li": 3.63, "Mg": 3.63}, "method": "Learned potentials made this structure. NEP89 quenched the two films, and PET-MAD relaxed them, and then, with every mass set to 25 u, melted the middle of the stack at 5000 K, held it at 3200 K for 4.5 ps, cooled it to 1400 K in 9 ps and then to 100 K, and relaxed it. r²SCAN at 500 eV (PAW, Γ point, dipole correction) then relaxed it for up to 12 steps, towards 0.12 eV/Å. Atoms tagged 0 stayed where the potentials put them, and those tagged 2 moved as one body. The undoped stacks' and crystalline oxides' values were calculated beforehand in the DFT code, with the same PAW files. A threshold shift is the vacuum step of a blank, which is the same stack with a layer of HfO₂, less this stack's.", "check_against_measurements": "This method missed its check: for six elements, differences between mean shifts were 0.32 V off, where 0.25 was allowed and predicting no change gives 0.44. That supports a large change's direction, and not its size. The other quantities are unchecked. No measured shift was compared for Li.", "limits": "There is no silicon channel, gate metal or fixed charge, and the layer was put at the interface by hand. The potentials have no explicit long-range electrostatics. PET-MAD's energies favour large dipoles more than r²SCAN's do, so it probably exaggerates differences between layers. The slab's free faces can set its gap. The melt's height is fixed by an assumed volume for each oxide, which the added thickness mostly repeats.", "note": "This is one small glass. Its step scatters from glass to glass by 0.6 to 1.2 V, depending on the layer, so only the mean of many is a prediction. A state's shares are as the DFT code divides it among the atoms, and another division would give other shares.", "zero_of_the_shifts": "The blank only adds HfO₂ to HfO₂, which should shift nothing, yet its vacuum step lies 0.26 ± 0.05 V from that of the stack with no layer, for an unknown cause. So the zero of these shifts is unsure by about that much, and those from the blank were mostly more negative than the measured ones.", "threshold_shift_of_all_cells_V": {"mean": -0.678, "standard_error": 0.085, "cells": 128, "mean_from_the_stack_with_no_layer": -0.414}, "r2SCAN": {"vacuum_step_hafnia_less_silica_eV": 0.186, "slab_gap_eV": 3.923, "highest_filled_state_shares": {"O": 0.95, "Si": 0.0, "Hf": 0.05, "Mg": 0.0, "Li": 0.0}, "lowest_empty_state_shares": {"O": 0.63, "Si": 0.15, "Hf": 0.14, "Mg": 0.05, "Li": 0.02}, "threshold_shift_V": -1.568, "largest_force_left_eV_per_angstrom": 0.117, "dopants": {"Li": {"effective_coordination_number": 3.43, "oxygen_bond_angstrom": 2.045, "share_of_its_oxygens_on_Si": 0.6, "share_of_its_oxygens_on_Hf": 0.67}, "Mg": {"effective_coordination_number": 4.55, "oxygen_bond_angstrom": 2.024, "share_of_its_oxygens_on_Si": 0.5, "share_of_its_oxygens_on_Hf": 0.69}}, "Si_O_Si_bridges": 41, "oxygens_on_one_Si": 14, "O_O_bonds": 0}, "structure_from_the_learned_potentials": {"cell_angstrom": [10.5, 10.5, 28.0], "elements": "O O O O O O O O Si O Si O O O Si O Si O O Si O Si O O Si Si Si O O O Si O O O Si O Si O O O Si O O O O O O O O Si Si Si Si O Si O O O O Si O O Si O Si O Si O O O Si Si Hf O O Hf Hf O O O O Hf O O O O O Hf O Hf O O O O Hf O O Hf O Hf O Hf O O O O O O Hf O O O O Hf Hf Hf O Hf O O Hf O O O Hf O Hf O O O Hf Hf O O Hf O Hf O O O Hf O Hf O O O Mg Li Mg O Mg Li O Li O Li O Mg", "tags": "00101010110110110010100000011110010101010110100010100010111100111010101121212222121221211112112121121212221122221211212211212212212211211112121111111111111111", "positions_angstrom": [[5.346, 7.885, 5.626], [6.791, 5.822, 6.027], [8.598, 9.566, 9.95], [0.037, 2.566, 6.842], [6.58, 6.826, 14.15], [3.437, 4.273, 8.261], [0.478, 3.179, 12.198], [1.665, 0.792, 5.874], [4.28, 7.916, 11.593], [8.712, 1.247, 10.741], [1.586, 2.216, 6.636], [7.207, 5.188, 9.947], [0.156, 7.632, 11.69], [2.336, 8.826, 7.372], [7.645, 0.417, 9.698], [1.708, 3.122, 10.11], [7.77, 0.373, 6.474], [4.191, 5.452, 6.002], [5.21, 6.511, 11.462], [1.474, 7.513, 7.849], [6.169, 0.697, 10.376], [8.383, 5.905, 6.296], [7.542, 0.557, 8.07], [5.347, 9.317, 7.822], [9.937, 8.491, 6.086], [5.214, 8.133, 8.937], [2.143, 9.734, 6.011], [5.071, 4.075, 14.494], [4.797, 8.982, 12.592], [4.073, 8.47, 10.011], [9.695, 10.357, 10.908], [5.153, 6.782, 8.022], [8.458, 3.424, 8.161], [5.062, 2.543, 12.129], [2.932, 2.97, 9.076], [3.521, 0.617, 11.303], [5.375, 6.476, 6.424], [9.612, 9.821, 12.48], [8.534, 5.994, 7.921], [2.741, 7.49, 11.894], [9.028, 3.075, 6.663], [9.062, 7.58, 13.889], [9.832, 4.581, 10.0], [8.937, 9.77, 6.175], [1.468, 5.411, 11.21], [9.098, 7.178, 5.549], [3.725, 9.862, 5.57], [1.899, 6.135, 7.069], [0.725, 0.094, 10.539], [8.52, 4.809, 9.031], [7.964, 6.516, 13.381], [2.922, 4.879, 6.83], [5.168, 9.394, 6.194], [10.449, 7.977, 7.54], [10.182, 8.373, 13.063], [0.84, 8.941, 5.307], [6.571, 7.852, 9.762], [4.59, 1.516, 14.507], [10.411, 4.151, 15.362], [5.446, 2.664, 13.712], [6.382, 10.398, 5.761], [2.355, 1.893, 8.022], [1.474, 6.991, 11.032], [4.316, 2.437, 9.672], [4.814, 1.502, 10.892], [8.192, 1.866, 5.966], [8.302, 10.146, 16.484], [2.261, 3.598, 6.038], [1.607, 7.386, 9.457], [8.988, 4.465, 5.811], [0.6, 4.096, 10.916], [6.712, 6.545, 10.718], [3.943, 2.469, 22.268], [9.262, 5.919, 17.776], [2.654, 4.222, 22.638], [2.435, 7.806, 15.711], [1.278, 4.221, 21.168], [0.155, 9.471, 20.872], [7.935, 5.964, 20.677], [7.93, 9.466, 20.677], [6.604, 0.766, 19.063], [3.94, 9.469, 22.269], [4.044, 6.944, 14.986], [5.408, 5.97, 20.87], [5.094, 7.719, 22.689], [1.354, 4.492, 18.864], [2.681, 9.469, 20.685], [8.535, 3.442, 14.747], [7.811, 6.882, 11.813], [0.099, 4.642, 17.265], [7.522, 8.754, 16.718], [7.899, 7.718, 22.63], [9.581, 2.716, 17.868], [6.694, 7.711, 19.098], [1.277, 7.722, 21.17], [1.592, 7.733, 19.124], [2.649, 0.719, 22.64], [5.112, 0.686, 16.33], [4.011, 0.18, 17.878], [3.945, 5.969, 22.266], [1.42, 0.658, 19.052], [6.529, 4.22, 21.163], [7.224, 0.903, 16.412], [10.34, 7.722, 22.693], [5.096, 4.22, 22.69], [2.651, 7.722, 22.641], [8.939, 10.493, 18.003], [6.783, 4.163, 18.978], [9.188, 9.469, 22.261], [2.685, 5.973, 20.684], [0.158, 2.471, 20.872], [5.404, 9.471, 20.873], [1.516, 6.154, 16.723], [9.19, 2.47, 22.262], [1.078, 0.003, 14.917], [5.444, 4.314, 16.534], [5.091, 0.72, 22.692], [7.483, 2.346, 18.208], [7.898, 0.722, 22.626], [10.338, 0.72, 22.69], [5.816, 7.739, 15.714], [1.841, 1.097, 13.457], [7.901, 4.222, 22.639], [8.365, 4.992, 13.532], [6.521, 0.721, 21.16], [7.932, 2.478, 20.678], [2.552, 9.457, 18.51], [0.161, 5.972, 20.877], [10.343, 4.218, 22.692], [1.266, 9.567, 16.938], [1.275, 0.721, 21.168], [9.19, 5.968, 22.264], [3.526, 7.893, 17.419], [5.373, 2.493, 17.36], [6.524, 7.721, 21.16], [2.933, 9.687, 15.047], [7.504, 6.013, 18.548], [9.563, 1.947, 14.115], [6.326, 6.121, 16.886], [2.683, 2.467, 20.686], [2.621, 6.05, 18.491], [5.406, 2.471, 20.872], [0.171, 0.994, 17.605], [4.031, 4.902, 17.738], [7.471, 3.672, 16.462], [7.019, 2.412, 13.76], [1.628, 1.52, 11.593], [2.523, 9.889, 10.054], [7.427, 9.462, 18.809], [9.605, 10.275, 15.589], [3.781, 10.45, 13.414], [4.925, 5.86, 13.629], [1.187, 1.696, 16.058], [4.107, 2.062, 19.036], [0.893, 8.51, 14.125], [8.371, 1.383, 12.84], [5.52, 9.59, 15.297], [0.806, 2.775, 14.178]]}, "structure_after_r2SCAN": {"cell_angstrom": [10.5, 10.5, 28.0], "elements": "O O O O O O O O Si O Si O O O Si O Si O O Si O Si O O Si Si Si O O O Si O O O Si O Si O O O Si O O O O O O O O Si Si Si Si O Si O O O O Si O O Si O Si O Si O O O Si Si Hf O O Hf Hf O O O O Hf O O O O O Hf O Hf O O O O Hf O O Hf O Hf O Hf O O O O O O Hf O O O O Hf Hf Hf O Hf O O Hf O O O Hf O Hf O O O Hf Hf O O Hf O Hf O O O Hf O Hf O O O Mg Li Mg O Mg Li O Li O Li O Mg", "tags": "00101010110110110010100000011110010101010110100010100010111100111010101121212222121221211112112121121212221122221211212211212212212211211112121111111111111111", "positions_angstrom": [[5.346, 7.885, 5.626], [6.791, 5.822, 6.027], [8.535, 9.499, 9.931], [0.037, 2.566, 6.842], [6.552, 6.735, 14.208], [3.437, 4.273, 8.261], [0.487, 3.155, 12.205], [1.665, 0.792, 5.874], [4.256, 7.898, 11.572], [8.681, 1.194, 10.687], [1.586, 2.216, 6.636], [7.196, 5.177, 9.93], [0.105, 7.526, 11.643], [2.336, 8.826, 7.372], [7.61, 0.372, 9.691], [1.676, 3.093, 10.079], [7.77, 0.373, 6.474], [4.191, 5.452, 6.002], [5.166, 6.481, 11.432], [1.474, 7.513, 7.849], [6.1, 0.601, 10.293], [8.383, 5.905, 6.296], [7.542, 0.557, 8.07], [5.347, 9.317, 7.822], [9.937, 8.491, 6.086], [5.214, 8.133, 8.937], [2.143, 9.734, 6.011], [5.214, 3.929, 14.426], [4.782, 8.996, 12.532], [4.048, 8.439, 9.984], [9.606, 10.294, 10.914], [5.153, 6.782, 8.022], [8.458, 3.424, 8.161], [5.082, 2.345, 12.152], [2.932, 2.97, 9.076], [3.436, 0.572, 11.182], [5.375, 6.476, 6.424], [9.497, 9.662, 12.462], [8.534, 5.994, 7.921], [2.71, 7.491, 11.871], [9.028, 3.075, 6.663], [9.104, 7.325, 13.884], [9.832, 4.584, 10.003], [8.937, 9.77, 6.175], [1.511, 5.364, 11.171], [9.098, 7.178, 5.549], [3.725, 9.862, 5.57], [1.899, 6.135, 7.069], [0.652, 0.002, 10.582], [8.52, 4.809, 9.031], [7.896, 6.373, 13.406], [2.922, 4.879, 6.83], [5.168, 9.394, 6.194], [10.449, 7.977, 7.54], [10.127, 8.225, 13.044], [0.84, 8.941, 5.307], [6.558, 7.836, 9.773], [4.621, 1.407, 14.566], [10.427, 4.049, 15.283], [5.526, 2.473, 13.712], [6.382, 10.398, 5.761], [2.355, 1.893, 8.022], [1.46, 6.948, 11.015], [4.313, 2.466, 9.704], [4.774, 1.413, 10.849], [8.192, 1.866, 5.966], [8.384, 9.931, 16.352], [2.261, 3.598, 6.038], [1.598, 7.371, 9.448], [8.988, 4.465, 5.811], [0.6, 4.065, 10.912], [6.68, 6.52, 10.718], [4.114, 2.369, 22.189], [9.374, 5.879, 17.715], [2.825, 4.122, 22.559], [2.428, 7.642, 15.535], [1.449, 4.121, 21.09], [0.326, 9.372, 20.793], [8.106, 5.865, 20.599], [8.101, 9.366, 20.598], [6.823, 0.657, 18.968], [4.111, 9.369, 22.19], [4.001, 6.795, 14.796], [5.58, 5.87, 20.792], [5.265, 7.62, 22.611], [1.446, 4.378, 18.766], [2.853, 9.37, 20.607], [8.587, 3.248, 14.632], [7.743, 6.823, 11.851], [0.143, 4.556, 17.181], [7.473, 8.644, 16.714], [8.071, 7.618, 22.551], [9.674, 2.643, 17.884], [6.817, 7.625, 19.037], [1.448, 7.622, 21.091], [1.785, 7.627, 19.015], [2.82, 0.62, 22.561], [5.323, 0.573, 16.323], [4.176, 0.032, 17.816], [4.116, 5.869, 22.187], [1.662, 0.591, 19.004], [6.7, 4.121, 21.084], [7.403, 0.774, 16.33], [10.511, 7.622, 22.615], [5.267, 4.12, 22.612], [2.823, 7.622, 22.563], [9.175, 10.265, 17.784], [6.902, 4.09, 18.904], [9.359, 9.369, 22.182], [2.856, 5.873, 20.606], [0.329, 2.372, 20.793], [5.575, 9.372, 20.794], [1.569, 6.028, 16.643], [9.361, 2.371, 22.183], [1.002, -0.104, 14.88], [5.575, 4.191, 16.453], [5.262, 0.621, 22.614], [7.611, 2.301, 18.168], [8.069, 0.622, 22.547], [10.51, 0.621, 22.611], [5.671, 7.636, 15.778], [1.871, 0.998, 13.445], [8.072, 4.123, 22.56], [8.23, 4.817, 13.47], [6.692, 0.622, 21.082], [8.103, 2.379, 20.599], [2.667, 9.355, 18.389], [0.332, 5.873, 20.798], [10.514, 4.119, 22.613], [1.254, 9.557, 16.912], [1.446, 0.621, 21.089], [9.361, 5.869, 22.185], [3.667, 7.805, 17.182], [5.525, 2.396, 17.327], [6.695, 7.621, 21.081], [2.858, 9.536, 14.974], [7.609, 5.942, 18.47], [9.711, 1.72, 14.182], [6.383, 6.004, 16.85], [2.854, 2.368, 20.608], [2.707, 5.898, 18.391], [5.577, 2.372, 20.794], [0.313, 0.948, 17.679], [4.094, 4.778, 17.577], [7.614, 3.563, 16.368], [7.076, 2.105, 13.8], [1.584, 1.438, 11.583], [2.445, 9.815, 10.053], [7.612, 9.354, 18.725], [9.449, 9.869, 15.183], [3.754, 10.389, 13.455], [4.988, 5.721, 13.571], [1.18, 1.585, 16.051], [4.227, 1.954, 18.997], [0.892, 8.38, 14.034], [8.458, 0.525, 13.624], [5.518, 9.469, 15.229], [0.884, 2.682, 14.165]]}, "run_times": ["melt and quench of 2 cells with the learned potential PET-MAD, 64 runs (158 atoms): 2,810 to 4,881 s each on 4 vCPUs (AMD EPYC, Intel Xeon).", "r²SCAN relaxation, 128 runs (158 atoms): 86 to 916 s each on 16 vCPUs (AMD EPYC, Intel Xeon).", "HSE06 single point, 4 runs (158 atoms): 367 to 1,049 s each on 16 vCPUs (AMD EPYC, Intel Xeon)."]}